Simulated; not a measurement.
{"formula": "Tl3UBr6", "space_group": "P2_1/c", "property": "magnetic ground state among collinear orders", "method": {"name": "r²SCAN+U (U = 1 eV on uranium)", "program": "dft", "known_error": "On oxides and halides of Ce and uranium we have tested it on only two measured magnets, which are too few to give its error."}, "notes": ["The moments are spins alone, and a site's is that within a sphere whose radius is about 0.4 of its atom's shortest bond.", "The values with spin–orbit coupling rest on a further run, with no atom moved and the spins started along c. All the others leave it out. A small change in an actinide's spin doesn't show that the coupling matters little.", "The moments on uranium are the spins alone, without the orbital moment, which opposes the spin and is usually as large or larger. The real moments on uranium, and their order, may be quite different, or they may vanish.", "In our tests on UO₂, CeO₂ and CeF₃, the gap in r²SCAN+U was about 1 to 3 eV too narrow (against the measured gaps in Chen and Kaltsoyannis, J. Phys. Chem. C 126, 11426, 2022; Lukens et al., Chemical Science, 2023; and Itoh et al., Journal of Luminescence, 2009).", "With spin–orbit coupling a gap in r²SCAN+U is usually too narrow, so it needn't be nearer the real one than the gap without."], "caution": "Some of these results are doubtful; see the notes after them.", "structure": {"cell": {"a": 7.732, "b": 8.697, "c": 13.078, "beta": 121.02}, "sites": [["Tl", "2a", 0, 0, 0], ["Tl", "4e", 0.1959, 0.0905, 0.7344], ["U", "2d", 0.5, 0, 0.5], ["Br", "4e", 0.1351, 0.1649, 0.45], ["Br", "4e", 0.2631, 0.7161, 0.4175], ["Br", "4e", 0.4149, 0.0667, 0.2593]], "relaxed_in": "r²SCAN+U (U = 1 eV on uranium)", "starting_structure": "a calculated one from the Alexandria database"}, "values": {"magnetic_order": "ferromagnetic", "kind_of_order_is_decided_in_this_method": false, "net_moment_μB_per_formula_unit": 3.0, "magnetisation_T": 0.093, "site_moments_μB": {"U": 2.78}, "with_spin_orbit": {"sizes_of_spin_moments_μB": {"U": 2.67}, "net_spin_moment_μB_per_formula_unit": 2.9}, "without_it_on_the_same_k_points": {"sizes_of_spin_moments_μB": {"U": 2.78}, "net_spin_moment_μB_per_formula_unit": 3.0}, "list_of_orders": [{"order": "parallel spins", "energy_meV_per_magnetic_atom": 0}, {"order": "spins opposed in all of the U–U pairs at 7.73 Å and all at 7.85 Å", "energy_meV_per_magnetic_atom": 0.1}, {"order": "spins opposed in all of the U–U pairs at 7.73 Å and half at 7.85 Å", "energy_meV_per_magnetic_atom": 0.1}, {"order": "spins opposed in all of the U–U pairs at 7.73 Å and none at 7.85 Å", "energy_meV_per_magnetic_atom": 0.1}]}, "ground_state": {"method": "r²SCAN+U", "program": "dft", "energy_above_hull_meV_per_atom": 27}, "notes_on_the_results": {"notes": ["By their coarse meshes of k-points, the list's energies can be several meV off.", "The magnetic order is undecided, since the lowest states are too close to rank with confidence. One of them has opposed spins and no net moment, and the values are for another. The spins lie 7.7 Å or more apart and hardly couple, so they would be paramagnetic at all but the lowest temperatures.", "This is the lowest state found from seven collinear starts. The list's distances and energies, per U, are from rougher runs with fewer k-points, on the structure relaxed from parallel spins. The gap depends on the order: in r²SCAN+U and on the same k-points, another state, with opposed spins and no net moment, has a gap that is 0.05 eV wider. The list leaves out further states, from +0.1 up.", "The electrons with a U may settle in several states, and this is the lowest that a search found in this cell."]}}